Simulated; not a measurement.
{"formula": "SrCaPb2Br8", "space_group": "P2/m", "property": "relaxed structure and formation energy", "method": {"name": "r²SCAN+rVV10", "program": "dft"}, "notes": ["A learned potential took the relaxation's first steps, and DFT finished it. No distortion of lower symmetry was looked for, except any that an order of spins or orbitals brings, so the crystal may be unstable against one.", "The values with spin–orbit coupling rest on a further run, with no atom moved. All the others leave it out. In our tests on four compounds of Pb, formation energies lay 0.12 eV per atom below measured enthalpies on average without the coupling, and 0.03 below with it.", "The hull is built from a list of measured and predicted phases of these elements, in the same method. Most of those were relaxed by a learned potential and then loosely by DFT, which in a few left the potential's cell as it was.", "Without spin–orbit coupling, which lowers free atoms of Tl, Pb, Bi and Po, the cohesive energy is too high.", "A label such as Br1 counts that element's sites, in the structure's order.", "Our list of phases has no other structure of this formula, so none was compared.", "Without spin–orbit coupling, the gap in r²SCAN+rVV10 of a halide of Tl or Pb is typically about 10% too narrow.", "With spin–orbit coupling a gap in r²SCAN+rVV10 is usually too narrow, so it needn't be nearer the real one than the gap without."], "structure": {"cell": {"a": 6.722, "b": 8.948, "c": 7.049, "beta": 90.24}, "sites": [["Sr", "1a", 0, 0, 0], ["Ca", "1b", 0, 0.5, 0], ["Pb", "2l", 0.5, 0.2554, 0.5], ["Br", "2m", 0.2486, 0, 0.6431], ["Br", "2n", 0.2382, 0.5, 0.6572], ["Br", "4o", 0.247, 0.2611, 0.1444]], "relaxed_in": "r²SCAN+rVV10", "before_relaxation": {"source": "a calculated one from the Alexandria database", "space_group": "P2/m", "cell": {"a": 6.849, "b": 9.14, "c": 7.195, "beta": 90.4}, "sites": [["Sr", "1a", 0, 0, 0], ["Ca", "1b", 0, 0.5, 0], ["Pb", "2l", 0.5, 0.2553, 0.5], ["Br", "2m", 0.2631, 0, 0.6557], ["Br", "2n", 0.253, 0.5, 0.668], ["Br", "4o", 0.2337, 0.2607, 0.1547]]}}, "values": {"formation_energy_eV_per_atom": -1.665, "energy_above_hull_meV_per_atom": 43, "cohesive_energy_eV_per_atom": 3.52, "band_gap_eV": 3.49, "gap_is_direct": true, "least_direct_gap_eV": 3.49, "density_g_per_cm3": 4.63, "volume_Å3_per_atom": 35.33, "magnetic_order": "none", "formation_energy_with_spin_orbit_eV_per_atom": -1.615, "band_gap_with_spin_orbit_eV": 2.86, "least_direct_gap_with_spin_orbit_eV": 2.86, "dimensions_of_bonding": 3, "is_polar": false, "nearest_neighbours_Å": {"Ca–Br": 2.89, "Pb–Br": 3.02, "Sr–Br": 3.03}, "neighbours": {"Sr": "6 Br (2 at 3.03 and 4 at 3.04 Å) [SrBr₆ octahedron, angles 80 to 100°]", "Ca": "6 Br (4 at 2.89 and 2 at 2.90 Å) [CaBr₆ octahedron, angles 85 to 95°]", "Pb": "6 Br at 3.02 Å [PbBr₆ octahedron, angles 82 to 96°]", "Br1": "2 Pb at 3.02 Å and 1 Sr at 3.03 Å", "Br2": "1 Ca at 2.90 Å and 2 Pb at 3.02 Å", "Br3": "1 Ca at 2.89 Å, 1 Pb at 3.02 Å and 1 Sr at 3.04 Å"}, "lowest_mixture_of_other_formulas": [{"formula": "PbBr2", "space_group": "Pnma", "share_of_atoms": 0.5, "formation_energy_eV_per_atom": -1.055, "structure_is_from": "the Materials Project"}, {"formula": "SrBr2", "space_group": "P4/n", "share_of_atoms": 0.25, "formation_energy_eV_per_atom": -2.424, "structure_is_from": "the Materials Project"}, {"formula": "CaBr2", "space_group": "R-3m", "share_of_atoms": 0.25, "formation_energy_eV_per_atom": -2.298, "structure_is_from": "Alexandria"}], "energy_above_that_mixture_meV_per_atom": 43}, "notes_on_the_results": {"notes": ["Through its 6 Br, Sr shares edges with 2 Ca, and corners with 8 Pb. Through its 6 Br, Ca shares edges with 2 Sr, and corners with 8 Pb. Through its 6 Br, Pb shares edges with 2 Pb, and corners with 4 Sr and 4 Ca.", "The formation energy is relative to fcc Sr (ferromagnetic in r²SCAN+rVV10, unlike the real metal; the moments lower that metal by about 8 meV per Sr atom), fcc Ca, fcc Pb and solid Br₂.", "The CaBr₂ in the mixture lies 7 meV per atom below a measured form, which is in space group Pnnm (COD 4031227).", "No moments survive from a start with parallel spins.", "The band gap is direct, at the zone-boundary point k = (0.5, 0, 0). The valence bands are as high at a point near k = (0.5, 0.17, 0), to within 0.01 eV. Here k is in the reciprocal axes of the conventional cell."], "on_the_method": {"known_error": "On compounds with a large volume per atom in our tests, it missed measured formation enthalpies by 0.06 eV per atom and volumes by 1.7% on average. Its competing phases and elements may have used any of our builds. Put on one zero, their energies agreed within 0.13 meV per atom in nine of ten, but about one magnetic run in fifty ended in another state."}}, "run_times": {"relaxation_and_ground_state": ["The learned potential PET-MAD, first guess at the structure, which DFT may not use (12 atoms): 11 s on 4 vCPUs (AMD EPYC).", "r²SCAN+rVV10 single point, 2 runs (12 atoms): 11 s (16 k-points) and 18 s (24 k-points, spin-polarised) on 4 vCPUs (Intel Xeon).", "r²SCAN+rVV10 relaxation, 2 runs (12 atoms): 11 s (96 k-points, 2 steps) and 20 s (24 k-points, 6 steps) on 16 vCPUs (Intel Xeon).", "r²SCAN+rVV10 single point with band energies, 2 runs (12 atoms, 24 k-points): 4 s (bands at 48 k-points) and 24 s (bands at 70 k-points) on 16 vCPUs.", "r²SCAN+rVV10+SOC single point with band energies, 2 runs (12 atoms, 16 k-points): 6 s (bands at 12 k-points) and 7 s (with a search for the band edges over many further k-points) on 16 vCPUs (AMD EPYC).", "Together these used 22 vCPU-minutes."]}}